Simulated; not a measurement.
{"formula": "C22H18", "space_group": "P-1", "property": "orbital make-up of the electronic states", "method": {"name": "r²SCAN+rVV10, with Löwdin's projections of the states", "program": "our DFT code", "known_error": "In our tests on 61 crystals, our DFT code and VASP agreed within 0.05 eV on a centre and 1 point on a share nine times in ten, but another choice of orbitals often changes a share by 10 to 60% of itself, and typically moves a centre by 0.1 eV, or by 0.3 for an early metal's d and 0.7 for a metal's p."}, "notes": ["Our DFT code projects the states on free atoms' orbitals, made orthogonal by Löwdin's method, and our own script averages over energy, so counts and shares are approximate.", "A shell's centre is the mean energy of the middle 80% of its filled states, over all its element's atoms, and its marks are the means around their 10% and 90% points. Its count includes its share of the bonds, so a formally empty shell has one too.", "Energies are from the valence-band top, and states are counted down to −12 eV, or −17 for C 2p. A shell may have gaps between its marks, so its centre is a mean and needn't be a level. Weight in a distant band can pull a mark far out, and the centre too.", "The shares of the highest filled and the lowest empty state are means over any states that are degenerate with them. Those within 0.3 eV can differ, since a flatter band nearby can outweigh that state.", "The rest of the states lies in shells that aren't named, such as most elements' outer s, or in no orbital, as between the atoms.", "The remaining notes are on the crystal's structure and ground state.", "In a crystal of molecules, the gap in r²SCAN+rVV10 was typically 35 to 45% narrower than by G₀W₀ in our tests."], "structure": {"cell": {"a": 5.32, "b": 5.711, "c": 12.046, "alpha": 87.65, "beta": 76.59, "gamma": 66.63}, "sites": [["C", "2i", 0.0449, -0.0028, 0.3273], ["C", "2i", 0.0569, 0.3657, 0.2664], ["C", "2i", 0.0344, 0.7352, 0.6146], ["C", "2i", 0.0697, 0.0514, 0.1], ["C", "2i", 0.1071, 0.7518, 0.9538], ["C", "2i", 0.1363, 0.0993, 0.2067], ["C", "2i", 0.1771, 0.8023, 0.0516], ["C", "2i", 0.2723, 0.1766, 0.4026], ["C", "2i", 0.3515, 0.9086, 0.3441], ["C", "2i", 0.3644, 0.2757, 0.2833], ["C", "2i", 0.4435, 0.0081, 0.2251], ["H", "2i", 0.0608, 0.4508, 0.7646], ["H", "2i", 0.084, 0.1142, 0.6566], ["H", "2i", 0.1902, 0.5568, 0.9186], ["H", "2i", 0.2266, 0.6338, 0.5498], ["H", "2i", 0.314, 0.6458, 0.0921], ["H", "2i", 0.3272, 0.2085, 0.4806], ["H", "2i", 0.3679, 0.093, 0.8413], ["H", "2i", 0.4696, 0.7254, 0.3752], ["H", "2i", 0.4939, 0.3864, 0.2652]], "relaxed_in": "r²SCAN+rVV10", "starting_structure": "a measured one from the Crystallography Open Database"}, "values": {"filled_shells": {"C 2p": {"electrons_per_atom": 3.0, "centre_eV": -4.62, "lower_mark_eV": -11.0, "upper_mark_eV": -1.0}, "H 1s": {"electrons_per_atom": 0.7, "centre_eV": -6.19, "lower_mark_eV": -9.3, "upper_mark_eV": -1.4}}, "shares_within_0.3_eV_of_the_valence_band_top_percent": {"C 2p": 94, "H 1s": 3, "the rest": 3}, "shares_within_0.3_eV_of_the_conduction_band_bottom_percent": {"C 2p": 87, "H 1s": 1, "the rest": 12}, "shares_of_the_highest_filled_state_percent": {"C 2p": 94, "H 1s": 3, "the rest": 3}, "shares_of_the_lowest_empty_state_percent": {"C 2p": 86, "H 1s": 1, "the rest": 13}}, "ground_state": {"method": "r²SCAN+rVV10", "program": "our DFT code", "energy_above_hull_meV_per_atom": 421, "magnetic_order": "none"}, "notes_on_the_results": {"notes": ["The remaining notes are on the crystal's structure and ground state.", "Its volume ends 8% smaller than in the measured structure from which it began. The calculation leaves out thermal and zero-point expansion."]}, "run_times": {"this_property": ["Our DFT code, r²SCAN+rVV10 single point with density of states (40 atoms, 75 k-points, 660-point k-mesh for the density of states): 62 s on 16 vCPUs (AMD EPYC)."]}}